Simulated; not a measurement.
{"formula": "Pd2ZrIn", "space_group": "Fm-3m", "property": "vacancy", "of": {"defect": "In vacancy", "ends_as": "Pd on In's site beside a vacancy of Pd", "charge": 0}, "method": {"name": "r²SCAN supercell, relaxed in a fixed cell", "program": "dft", "known_error": "In 25 pure metals the vacancy's energy was 0.3 eV from the measured one on average and up to 1.1 eV off; no alloy or metallic compound was checked, and of magnetic compounds only two oxides, whose O vacancies were 0.3 and 0.9 eV too high."}, "notes": ["It is in a supercell of 48 atoms that repeats every 9.3 Å.", "In the compound the chemical potential of In is at most its element's, and wherever it is lower, the vacancy costs less by as much."], "caution": "Some of these results are doubtful; see the notes after them.", "structure": {"cell": {"a": 6.581}, "sites": [["Pd", "8c", 0.25, 0.25, 0.25], ["Zr", "4a", 0, 0, 0], ["In", "4b", 0.5, 0.5, 0.5]], "relaxed_in": "r²SCAN", "starting_structure": "a calculated one from the Materials Cloud three-dimensional crystals database, as copied in the data set Massive Atomic Diversity"}, "values": {"formation_energy_with_its_atom_put_in_its_element_eV": 1.85, "the_same_with_no_atom_moved_eV": 2.81, "element_as": "tetragonal In (space group I4/mmm)", "change_of_net_moment_muB": 0.0}, "ground_state": {"method": "r²SCAN", "program": "dft", "energy_above_hull_meV_per_atom": 0, "magnetic_order": "none"}, "notes_on_the_results": {"notes": ["The energy with no atom moved is rough, since it adds the gain by relaxing as found on the relaxation's coarser k-points.", "Relaxing moves the nearest atoms: 8 Pd by between 2.75 Å inwards and 0.14 Å outwards; 6 Zr by between 0.35 Å inwards and 0.09 Å outwards. One Pd atom moves into the empty site and leaves its own, so the defect is an antisite beside a vacancy of Pd. The distances that shorten by 0.4 Å or more, to under 3.6 Å, are 1 Pd–Zr from 5.46 to 2.92 Å, 1 Pd–Zr from 5.46 to 3.12 Å, 3 Pd–Pd from 4.65 to 2.90 Å, 1 Pd–Pd from 5.70 to 2.98 Å and 1 Pd–Zr from 5.46 to 3.47 Å.", "The final run's finer k-points raised the vacancy's energy by 0.11 eV, which is included. One Pd lies 7.2 Å away, about as far as the supercell reaches, yet its bond to one Pd, which is 7.2 Å from the defect, goes from 3.29 to 3.07 Å. So the distortion may be that of the defect and its copies together, and a lone one's may differ. A learned potential (PET-OMat) gave DFT its first guess. It also pushed the atoms around this vacancy to look for other minima, and the lowest that it reached in that way led DFT to the form that counts. Such a search can miss a still lower one. Also relaxed: the same site from its first guess, 0.70 eV higher (its largest move is Pd's 0.19 Å). That comparison is only on the relaxation's coarser k-points."]}, "run_times": {"this_property": ["The learned potential PET-OMat, relaxations of a supercell with a vacancy (47 atoms, 1 defect position): 39 s on 16 vCPUs (AMD EPYC).", "r²SCAN relaxation in a fixed cell, 3 runs (18 k-points): from 25 s (47 atoms, 4 steps) to 74 s (47 atoms, 7 steps) on 16 vCPUs (AMD EPYC), summing to 2.6 min.", "r²SCAN single point, 6 runs (47 atoms): from 23 s (18 k-points) to 4.1 min (192 k-points) on 16 vCPUs (AMD EPYC), summing to 8.0 min.", "r²SCAN single point, 2 runs (4 atoms): 4 s (6×6×6 k-mesh) and 58 s (2,304 k-points) on 4 vCPUs (AMD EPYC).", "Together these used 3.1 vCPU-hours.", "Its runs, timed or not, include those on the perfect crystal, but not any shared ones behind its element's energy."]}}